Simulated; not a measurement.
{"formula": "CeEu2TaO6", "space_group": "P2_1/c", "property": "effective masses", "method": {"name": "r²SCAN+U without spin–orbit coupling or phonons, as the bare bands' conductivity masses, averaged over each edge's carriers at 300 K", "program": "The DFT code and BoltzTraP2 26.3.1"}, "notes": ["A carrier's mass is the harmonic mean over directions.", "The distance to the next band is the least at one k-point, among the states within 0.1 eV of the edge.", "A density-of-states mass is that of one band with both spins which would hold as many carriers.", "The moments are held in their order, which a real crystal may have lost at 300 K. Another order, even of nearly the same energy, can halve or double a heavy mass.", "Values are capped at 50 mₑ. A heavier mass is only rough, and the interpolation's noise can make it far too light.", "These masses can depend strongly on the U, and with the same U two codes differed by a quarter in one of our tests. Real carriers in such a crystal may hop as small polarons, which are left out.", "The remaining notes are on the crystal's structure and ground state.", "r²SCAN can make the volume of a compound of divalent Eu 5% too small.", "r²SCAN puts europium's filled 4f states too high, so the real gap may be much wider than r²SCAN's.", "With spin–orbit coupling a gap in r²SCAN+U is usually too narrow, so it needn't be nearer the real one than the gap without.", "r²SCAN+U can choose the wrong magnetic order, or give one to a crystal that really has none."], "caution": "Some of these results are doubtful; see the notes after them.", "structure": {"cell": {"a": 5.823, "b": 6.029, "c": 10.151, "beta": 124.7}, "sites": [["Ce", "2a", 0, 0, 0], ["Eu", "4e", 0.2644, 0.0527, 0.7484], ["Ta", "2d", 0.5, 0, 0.5], ["O", "4e", 0.1652, 0.0425, 0.2741], ["O", "4e", 0.2759, 0.6823, 0.0529], ["O", "4e", 0.3883, 0.2254, 0.0636]], "relaxed_in": "r²SCAN+U (U = 1 eV on Ce)", "starting_structure": "a calculated one from the Open Quantum Materials Database"}, "values": {"electron_mass_mₑ": 1.3, "electron_masses_by_direction_mₑ": {"along b": 0.9, "at 12° from [10−1]": 1.5, "at 23° from [101]": 1.8}, "electron_density_of_states_mass_mₑ": 1.1, "effective_density_of_conduction_states_at_300_K_per_cm3": 3.1e+19, "conduction_bottom_at": "Γ", "distance_to_the_next_conduction_band_of_its_spin_eV": 0.03, "distance_to_the_conduction_bottom_of_the_other_spin_eV": 0.01, "hole_mass_mₑ": "over 50", "hole_masses_by_direction_mₑ": {"at 8° from c": "over 50", "across that direction": "over 50"}, "hole_density_of_states_mass_mₑ": 31, "effective_density_of_valence_states_at_300_K_per_cm3": 4.4e+21, "valence_top_at": "Γ", "distance_to_the_next_valence_band_of_its_spin_eV": 0.0, "distance_to_the_valence_top_of_the_other_spin_eV": "over 3"}, "ground_state": {"method": "r²SCAN+U", "program": "dft", "energy_above_hull_meV_per_atom": 20, "magnetic_order": "ferromagnetic"}, "notes_on_the_results": {"notes": ["Spin–orbit coupling, which is left out, takes much of r²SCAN+U's gap, so the real masses may be far from these, and even several times lighter.", "Holes, whose edge lies at Γ: 120 mₑ at 8° from c and 160 across that direction, with a harmonic mean of 140. Their density-of-states mass, that of one band with both spins which would hold as many carriers as all their valleys do, is 31.4 mₑ. At the edge's own wavevector, the next band of its spin lies 0.01 eV lower. Among the states within 0.1 eV of the edge, that vertical distance falls to zero. The other spin's edge lies about 3.83 eV lower.", "The gap of these bands, 0.65 eV, is well under HSE06's, 2.15, so their edges may be other states than the real ones, or have other shapes.", "The conduction band may be cerium's 4f, which r²SCAN misplaces.", "A check of the slopes at some points suggests that the interpolation makes the holes about 11% too heavy.", "r²SCAN+U puts europium's filled 4f states too high, so the holes here may be theirs where a real crystal's aren't.", "The remaining notes are on the crystal's structure and ground state.", "Learned potentials relaxed some other structures of this formula and put them higher, and DFT didn't calculate them, so one may still be lower.", "Going by its formulas, the lowest mixture of competing phases holds more trivalent Eu than the crystal does. r²SCAN binds that ion too weakly, and so puts the crystal too low against that mixture."], "on_the_method": {"known_error": "We have no test on magnets or on bands as narrow as its holes', whose masses depend strongly on the functional and the U, and whose real carriers often hop as small polarons."}}, "run_times": {"this_property": ["r²SCAN+U single point with band energies, 5 runs (20 atoms, 144 k-points, spin-polarised): from 2.5 min (bands at 283 k-points) to 7.5 min (bands at 320 k-points) on 16 vCPUs, summing to 24 min.", "BoltzTraP2, band interpolation and Boltzmann transport (20 atoms, 35 bands, 576 irreducible k-points): 16 s on 4 vCPUs (AMD EPYC).", "Together these used 6.4 vCPU-hours."]}}